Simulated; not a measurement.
{"formula": "Ag2Br4Cl", "space_group": "C2/m", "property": "plasma frequency and Fermi velocity", "method": {"name": "r²SCAN+rVV10", "program": "The DFT code and BoltzTraP2 26.3.1", "known_error": "In our tests on 28 metals, its plasma frequencies missed the measured ones by 13% in the median and were mostly too high, most of all in the magnets Fe and FeSn, at 1.7 and 2.6 times the measured."}, "notes": ["BoltzTraP2 interpolated the bands from 724 irreducible k-points. The sums over the Fermi surface are at 300 K, without spin–orbit coupling. The plasma frequency is Drude's, unscreened. All electrons are taken to have one mean free path λ, which isn't calculated. Correlations that make electrons heavier are left out."], "caution": "Some of these results are doubtful; see the notes after them.", "values": {"plasma_frequency_eV": 0.48, "rms_fermi_velocity_1e5_m_per_s": 1.22, "resistivity_times_mean_free_path_1e-16_ohm_m2": 311, "lowest_plasma_frequency_eV": 0.32, "highest_plasma_frequency_eV": 0.57, "resistivity_times_mean_free_path_along_best_axis_1e-16_ohm_m2": 229, "resistivity_times_mean_free_path_along_worst_axis_1e-16_ohm_m2": 513}, "structure": {"cell": {"a": 13.166, "b": 7.946, "c": 7.85, "beta": 109.96}, "sites": [["Ag", "2a", 0, 0, 0], ["Ag", "2c", 0, 0, 0.5], ["Ag", "4e", 0.25, 0.25, 0], ["Br", "4i", 0.2728, 0, 0.5396], ["Br", "4i", 0.3545, 0, 0.8735], ["Br", "8j", 0.0502, 0.2265, 0.74], ["Cl", "4i", 0.1999, 0, 0.2003]], "relaxed_in": "r²SCAN+rVV10", "starting_structure": "a calculated one from the Alexandria database"}, "ground_state": {"method": "r²SCAN+rVV10", "program": "dft", "energy_above_hull_meV_per_atom": 37, "magnetic_order": "none"}, "notes_on_the_results": {"notes": ["The plasma frequency is 0.57 eV at 5° from the normal to the ab plane, 0.50 along b and 0.32 at 5° from a, with a root mean square of 0.48. On their own k-mesh, these sums have 0.16 states per eV and atom at the Fermi level.", "The resistivity times λ is 229 × 10⁻¹⁶ Ω m² at 5° from the normal to the ab plane, 300 along b and 513 at 5° from a, with a harmonic mean of 311.", "In this method it has few carriers, whose number rests on a slight overlap of the bands, so these figures are only rough.", "The remaining notes are on the crystal's structure and ground state.", "The crystal's relaxation began in space group P-1 with 14 atoms in the primitive cell, and ended within 0.03 Å of the higher symmetry of space group C2/m.", "By the formula's charges, there are holes on its Ag or its anions, which r²SCAN+rVV10 may spread too far. So the real crystal may have moments or a gap, as most other salts with such holes do in our calculations."]}, "run_times": {"this_property": ["r²SCAN+rVV10 single point with band energies, 5 runs (14 atoms, 5×5×5 k-mesh): from 15 s (bands at 92 k-points) to 31 s (bands at 724 k-points) on 16 vCPUs (Intel Xeon), summing to 2.1 min.", "BoltzTraP2, band interpolation and Boltzmann transport, 3 runs (14 atoms, 6 bands): from 2 s (92 irreducible k-points) to 3 s (724 irreducible k-points) on 4 vCPUs (Intel Xeon), summing to 7 s.", "Together these used 35 vCPU-minutes."]}}